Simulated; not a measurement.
{"formula": "LiB3O5", "space_group": "Pna2_1", "property": "effective masses", "method": {"name": "r²SCAN without spin–orbit coupling or phonons, as the bare bands' conductivity masses, averaged over each edge's carriers at 300 K", "program": "The DFT code and BoltzTraP2 26.3.1", "known_error": "We have no test on bands as narrow as its holes', whose masses depend strongly on the functional, and whose real carriers often hop as small polarons, while in our tests the electrons' masses of 12 semiconductors were 8% off HSE06's."}, "notes": ["A carrier's mass is the harmonic mean over directions.", "The distance to the next band is the least at one k-point, among the states within 0.1 eV of the edge.", "The remaining notes are on the crystal's structure and ground state.", "The gap in r²SCAN is typically 20 to 30% too narrow, by our tests."], "structure": {"cell": {"a": 8.383, "b": 7.346, "c": 5.188}, "sites": [["Li", "4a", 0.0826, 0.0685, 0], ["B", "4a", 0.0093, 0.6647, 0.1368], ["B", "4a", 0.1575, 0.7486, 0.7591], ["B", "4a", 0.195, 0.4422, 0.9407], ["O", "4a", 0.0589, 0.7986, 0.963], ["O", "4a", 0.0854, 0.5033, 0.1412], ["O", "4a", 0.1164, 0.2941, 0.7934], ["O", "4a", 0.1601, 0.8733, 0.5637], ["O", "4a", 0.2405, 0.5901, 0.7596]], "relaxed_in": "r²SCAN", "starting_structure": "a measured one from the Crystallography Open Database"}, "values": {"electron_mass_mₑ": 0.91, "electron_masses_by_direction_mₑ": {"along a": 0.85, "along c": 0.93, "along b": 0.96}, "electron_density_of_states_mass_mₑ": 0.87, "effective_density_of_conduction_states_at_300_K_per_cm3": 2e+19, "conduction_bottom_at": "Γ", "distance_to_the_next_conduction_band_eV": 0.57, "hole_mass_mₑ": 5.2, "hole_masses_by_direction_mₑ": {"along c": 3.7, "along a": 4.6, "along b": 11}, "hole_density_of_states_mass_mₑ": 5.6, "effective_density_of_valence_states_at_300_K_per_cm3": 3.4e+20, "valence_top_at": "Γ", "distance_to_the_next_valence_band_eV": 0.0}, "ground_state": {"method": "r²SCAN", "program": "dft", "energy_above_hull_meV_per_atom": 0, "magnetic_order": "none"}, "run_times": {"this_property": ["r²SCAN single point with band energies, 5 runs (36 atoms, 45 k-points): from 12 s (bands at 40 k-points) to 44 s (bands at 320 k-points) on 16 vCPUs (AMD EPYC), summing to 2.8 min.", "BoltzTraP2, band interpolation and Boltzmann transport (36 atoms, 8 bands, 428 irreducible k-points): 3 s on 4 vCPUs (AMD EPYC).", "Together these used 44 vCPU-minutes."]}}